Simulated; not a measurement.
{"formula": "Rb3Sc3HfSe8", "space_group": "R-3m", "property": "phonon spectrum", "method": {"name": "harmonic phonons by finite displacements in r²SCAN+rVV10", "program": "The DFT code for the forces and phonopy 4.13 for the interpolation, with our own scripts for the force constants and sums", "known_error": "In our tests of r²SCAN on insulators without moments, the highest optical frequency at Γ, without any longitudinal shift, was typically 1.3% from the measured one (91 crystals) and the entropy at 298 K 1.2% (62), with nine in ten within about 6 and 4%, but one soft polar mode was 30% too low."}, "notes": ["The force constants are from frozen waves at 4 distinct wavevectors, on a superlattice that is at least 15 Å across.", "The LO–TO splitting is from Born charges and ε∞ found by perturbation theory with r²SCAN.", "The optical frequencies at Γ are without the shift of the longitudinal modes.", "The sums over the modes are given whether or not the crystal survives to each temperature, and leave out anharmonicity and thermal expansion.", "An instability between the calculated wavevectors could be missed, as could a weak one to a uniform strain.", "The Debye temperature is that of a Debye spectrum with the same mean frequency, and can lie far from the usual one, which rests on the sound waves.", "The dispersion's lines are in the reciprocal axes of the conventional cell, and run from Γ up to the wave that doubles the primitive cell. A point with * is interpolated, which is least sure for the lowest branches, and can make a real mode imaginary. At ζ = 0 the longitudinal modes have their shift for that direction.", "Wavevectors q are in the reciprocal axes of the conventional cell.", "The values leave out spin–orbit coupling.", "The remaining notes are on the crystal's structure and ground state.", "The gap in r²SCAN+rVV10 is typically 20 to 30% too narrow, by our tests.", "With spin–orbit coupling a gap in r²SCAN+rVV10 is usually too narrow, so it needn't be nearer the real one than the gap without."], "values": {"has_imaginary_modes": false, "highest_frequency_cm-1": 295, "optical_frequencies_at_gamma_cm-1": [43, 61, 61, 67, 67, 68, 80, 80, 90, 90, 91, 110, 114, 114, 115, 129, 129, 132, 134, 134, 136, 136, 136, 147, 148, 148, 149, 149, 164, 178, 178, 178, 182, 186, 186, 187, 193, 193, 259, 259, 265, 286], "highest_longitudinal_frequency_at_gamma_cm-1": 295, "frequencies_at_zone_boundary_cm-1": {"q = (0, 0, 3/2)": [32, 32, 45, 54, 59, 59, 75, 75, 85, 85, 85, 89, 89, 93, 103, 103, 106, 108, 124, 124, 130, 135, 136, 136, 137, 137, 147, 147, 150, 150, 151, 162, 178, 180, 180, 186, 186, 186, 192, 192, 192, 259, 259, 270, 295], "q = (0, 1/2, 1)": [40, 41, 45, 49, 61, 64, 70, 75, 76, 84, 84, 85, 89, 101, 104, 104, 121, 124, 126, 130, 134, 136, 138, 138, 144, 144, 146, 146, 152, 157, 161, 171, 174, 174, 177, 183, 186, 192, 222, 229, 230, 236, 248, 256, 274], "q = (1/2, 0, 1/2)": [47, 51, 56, 59, 67, 70, 71, 77, 78, 79, 81, 85, 94, 95, 98, 99, 114, 115, 122, 125, 136, 136, 138, 142, 144, 145, 146, 147, 152, 156, 158, 172, 173, 176, 178, 183, 186, 192, 224, 226, 229, 232, 256, 256, 287]}, "dispersion_cm-1": {"(ζ, 0, 0)": {"ζ = 0": [0, 0, 0, 43, 61, 61, 67, 67, 68, 80, 80, 90, 91, 94, 110, 114, 114, 115, 129, 132, 134, 134, 135, 135, 137, 138, 147, 148, 149, 149, 153, 164, 178, 178, 178, 182, 186, 187, 193, 193, 243, 259, 265, 284, 286], "ζ = 3/4*": [40, 44, 47, 55, 59, 63, 69, 74, 77, 83, 85, 85, 90, 95, 101, 106, 108, 113, 128, 131, 132, 136, 137, 138, 140, 143, 146, 146, 150, 155, 160, 165, 175, 176, 182, 185, 185, 192, 197, 202, 230, 249, 260, 265, 285], "ζ = 3/2": [40, 41, 45, 49, 61, 64, 70, 75, 76, 84, 84, 85, 89, 101, 104, 104, 121, 124, 126, 130, 134, 136, 138, 138, 144, 144, 146, 146, 152, 157, 161, 171, 174, 174, 177, 183, 186, 192, 222, 229, 230, 236, 248, 256, 274]}, "(ζ, ζ, 0)": {"ζ = 0": [0, 0, 0, 43, 61, 61, 67, 67, 68, 80, 80, 90, 91, 94, 110, 114, 114, 115, 129, 132, 134, 134, 135, 135, 137, 138, 147, 148, 149, 149, 153, 164, 178, 178, 178, 182, 186, 187, 193, 193, 243, 259, 265, 284, 286], "ζ = 1/3*": [46, 48, 50, 61, 62, 70, 70, 76, 78, 82, 83, 87, 91, 97, 98, 104, 113, 116, 126, 135, 135, 139, 140, 140, 144, 144, 146, 147, 151, 155, 163, 163, 173, 173, 174, 182, 189, 215, 217, 218, 237, 237, 255, 256, 268], "ζ = 1/2": [40, 41, 45, 49, 61, 64, 70, 75, 76, 84, 84, 85, 89, 101, 104, 104, 121, 124, 126, 130, 134, 136, 138, 138, 144, 144, 146, 146, 152, 157, 161, 171, 174, 174, 177, 183, 186, 192, 222, 229, 230, 236, 248, 256, 274]}, "(0, 0, ζ)": {"ζ = 0": [0, 0, 0, 43, 61, 61, 67, 67, 68, 80, 80, 90, 90, 91, 110, 114, 114, 129, 129, 132, 133, 134, 134, 135, 135, 142, 147, 148, 148, 149, 149, 164, 178, 178, 178, 182, 186, 186, 187, 193, 193, 259, 259, 270, 295], "ζ = 3/4*": [21, 21, 38, 44, 61, 61, 71, 71, 72, 83, 83, 88, 88, 92, 108, 110, 110, 126, 126, 126, 133, 134, 135, 135, 137, 137, 147, 147, 150, 150, 150, 163, 178, 179, 179, 185, 186, 186, 189, 193, 193, 259, 259, 270, 295], "ζ = 3/2": [32, 32, 45, 54, 59, 59, 75, 75, 85, 85, 85, 89, 89, 93, 103, 103, 106, 108, 124, 124, 130, 135, 136, 136, 137, 137, 147, 147, 150, 150, 151, 162, 178, 180, 180, 186, 186, 186, 192, 192, 192, 259, 259, 270, 295]}}, "density_of_states": {"bin_width_cm-1": 20, "percent_of_modes": [0, 2, 8, 10, 12, 7, 14, 15, 9, 8, 3, 3, 5, 3, 1]}, "mean_frequency_cm-1": 138, "mean_frequency_by_element_cm-1": {"Rb": 80, "Sc": 199, "Hf": 103, "Se": 141}, "debye_temperature_of_the_mean_frequency_K": 265, "widest_gap_cm-1": 0, "zero_point_energy_meV_per_atom": 25.7, "vibrational_free_energy_meV_per_atom": {"50 K": 25, "100 K": 20, "200 K": -4, "298 K": -38, "600 K": -188, "1000 K": -447}, "vibrational_entropy_J_per_K_mol_atoms": {"50 K": 5.2, "100 K": 14.8, "200 K": 29.1, "298 K": 38.5, "600 K": 55.5, "1000 K": 68.2}, "isochoric_heat_capacity_J_per_K_mol_atoms": {"50 K": 9.5, "100 K": 17.9, "200 K": 22.7, "298 K": 23.9, "600 K": 24.7, "1000 K": 24.8}, "isochoric_specific_heat_at_298_K_J_per_g_K": 0.298, "mean_on_site_force_constant_N_per_m": {"Rb": 36, "Sc": 116, "Hf": 145, "Se": 102}, "rms_displacement_along_one_axis_at_298_K_Å": {"Rb": 0.136, "Sc": 0.096, "Hf": 0.095, "Se": 0.094}, "rms_displacement_along_one_axis_at_0_K_Å": {"Rb": 0.052, "Sc": 0.048, "Hf": 0.035, "Se": 0.042}, "rms_displacement_by_axis_at_298_K_Å": {"Rb": {"c": 0.113, "perpendicular to c": 0.146}, "Sc": {"c": 0.107, "perpendicular to c": 0.09}, "Hf": {"c": 0.106, "perpendicular to c": 0.089}, "Se": {"c": 0.097, "perpendicular to c": 0.092}}}, "structure": {"cell": {"a": 7.829, "c": 24.024}, "sites": [["Rb", "9d", 0.5, 0, 0.5], ["Sc", "9e", 0.5, 0, 0], ["Hf", "3a", 0, 0, 0], ["Se", "6c", 0, 0, 0.2711], ["Se", "18h", 0.1652, 0.8348, 0.0623]], "relaxed_in": "r²SCAN+rVV10", "starting_structure": "a calculated one from the Alexandria database"}, "ground_state": {"method": "r²SCAN+rVV10", "program": "dft", "energy_above_hull_meV_per_atom": 2, "magnetic_order": "none"}, "notes_on_the_results": {"notes": ["The zone's boundary is listed only where a wave doubles the cell. The softest mode there has 59% of its kinetic energy on Se, 28% on Hf and 13% on Sc, and moves the atoms mostly perpendicular to c. Hf moves furthest.", "The spectrum has no gap wider than 6 cm⁻¹."]}, "run_times": {"this_property": ["r²SCAN+rVV10 single point (15 atoms, 4×4×4 k-mesh): 35 s on 4 vCPUs (Intel Xeon).", "r²SCAN+rVV10 single point, 49 runs: from 22 s (15 atoms, 4×4×4 k-mesh) to 1.9 min (30 atoms, 32 k-points) on 16 vCPUs, summing to 44 min.", "r²SCAN DFPT permittivity and Born charges with their ground state (15 atoms, 4×4×4 k-mesh, further k-points of its own for the field's response): 2.2 min on 16 vCPUs (Intel Xeon).", "phonopy, phonon spectrum and thermal properties from given force constants (15 atoms): 3 s on 4 vCPUs (AMD EPYC).", "phonopy, phonon density of states from given force constants (15 atoms): 2 s on 4 vCPUs (AMD EPYC).", "phonopy, phonon dispersion from given force constants (15 atoms): 1 s on 4 vCPUs (AMD EPYC).", "Together these used 12 vCPU-hours."]}}